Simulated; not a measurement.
{"formula": "Rb2Ce2ZrSe6", "space_group": "C2/m", "property": "band gap", "method": {"name": "HSE06, without phonons or spin–orbit coupling", "program": "dft", "known_error": "We have no test on such magnets, and in our tests on 44 magnetic insulators of 3d metals HSE06 missed the measured gap by 0.7 eV on average."}, "notes": ["Coordinates of k are in the reciprocal axes of the conventional cell.", "The remaining notes are on the crystal's structure and ground state.", "r²SCAN leaves the 4f electron of trivalent Ce at the Fermi level, which can make an insulator a metal. A partly filled 4f shell has several states in r²SCAN, and a calculation can end in one that is up to 0.1 eV per atom above the lowest.", "r²SCAN+rVV10 can choose the wrong magnetic order, or give one to a crystal that really has none."], "caution": "The crystal's structure or ground state is in some doubt; see the notes after the results.", "structure": {"cell": {"a": 7.323, "b": 12.522, "c": 8.382, "beta": 107.46}, "sites": [["Rb", "4g", 0, 0.1726, 0], ["Ce", "4h", 0, 0.3337, 0.5], ["Zr", "2c", 0, 0, 0.5], ["Se", "4i", 0.2384, 0, 0.3054], ["Se", "8j", 0.2223, 0.154, 0.6955]], "relaxed_in": "r²SCAN+rVV10", "starting_structure": "a calculated one from the Alexandria database"}, "values": {"band_gap_eV": 2.52, "gap_type": "indirect", "valence_top_at": "Γ", "conduction_bottom_at": "zone-boundary point k = (0, 1, 0)", "least_direct_gap_eV": 2.74, "least_direct_gap_at": "zone-boundary point k = (0, 1, 0)"}, "ground_state": {"method": "r²SCAN+rVV10", "program": "dft", "energy_above_hull_meV_per_atom": 24, "band_gap_eV": 0.61, "magnetic_order": "antiferromagnetic", "kind_of_order_is_decided_in_this_method": false}, "notes_on_the_results": {"notes": ["The remaining notes are on the crystal's structure and ground state.", "The magnetic order is undecided, since the lowest states are too close to rank with confidence.", "The gap depends on the order: in r²SCAN+rVV10 and on the same k-points, another state, with a net moment of 2.0 μB per formula unit, has a gap that is 0.09 eV narrower."]}, "run_times": {"this_property": ["HSE06 single point with band energies (11 atoms, 3×3×3 k-mesh, bands at 5 k-points, spin-polarised): 8.8 min on 16 vCPUs (Intel Xeon)."]}}